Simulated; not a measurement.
{"step": "BHCl* → BH* + Cl*", "face": "Mo(110)", "about": "Part of a network of reactions for the thermal atomic layer deposition of Mo on itself. The slab was cut from the crystal at rev-vdW-DF2's lattice (a = 3.149 Å), and is 6.7 Å thick, with its lowest 50% of atoms held. In rev-vdW-DF2's tests of this slab with Cl, CO and an adatom, a finer k-mesh than the energies' moved an energy of adsorption by up to 0.03 eV (1.5%), a wider cell (where the site was the same) by 0.02 eV (0.8%), and more held layers by 0.02 eV (0.9%), where the percentages are of those energies' mean size. ", "method": "Plane-wave PAW DFT in our DFT code. rev-vdW-DF2 made the structures and vibrations, from starts that learned potentials proposed, and r²SCAN+rVV10, optB88-vdW and RPBE are single points on those structures. optB88-vdW is close kin to rev-vdW-DF2, so their agreement shows little, and RPBE has no dispersion, so it binds large fragments too weakly. A star marks what is adsorbed. Each fragment is alone in its cell on a clean face, where a film that grows is crowded and rough. Energies are electronic, with no zero-point energy unless they say so. The slab is Mo64, with its lowest 32 atoms held, in a cell of 1.12 nm² by 22.5 Å, with a dipole correction. Its k-mesh is 2×2 shifted for structures and 3×3 for energies, which are extrapolated from a Gaussian smearing of 0.2 eV. Each energy had a search for lower electronic states. rev-vdW-DF2's also tested for a magnet, and the other methods have spin only where it found one. Wavenumbers are with the slab held still, so by the reduced mass the stretch of a bond to one of its atoms is too low, by up to about half where that atom is much the lighter. Reactants and products are each at their lowest found, and apart, from runs that aren't among those timed here. Atoms count as bonded within 1.22 times the sum of their covalent radii plus 0.1 Å, and hollows of different stacking aren't told apart.", "search": "The learned potential PET-MAD began 18 scans and 40 guesses with the bonds half made, and refined the lowest, which it also tried at 24 other places. Another learned potential climbed from 32 copies of the lowest tops. DFT tried 2 of the lowest paths, and a lower one may exist. Moves between sites and conformers are taken to be faster than the step. One calculator jumped between all these structures, which is the likely cause of any warning on its trajectory's energy.", "known_errors": ["Against 15 barriers of small molecules on Ru, Rh, Ir and NiAl, derived from measurements (three are those of functionals that match molecular beams, one of them RPBE), the mean absolute error was 0.41 eV (46% of the mean size) in rev-vdW-DF2, 0.50 (55%) in r²SCAN+rVV10, 0.35 (39%) in optB88-vdW and 0.16 (18%) in RPBE. On average rev-vdW-DF2 put the 7 from the gas 0.56 eV (77%) too low, the 5 splittings on the surface 0.29 eV (31%) too low and the 3 recombinations 0.28 eV (22%) too high. In rev-vdW-DF2, 29 differences between them of over 0.2 eV (0.87 on average) were 58% off, and 86% had the right sign. So rev-vdW-DF2 missed our pass mark (0.2 eV and 25%, with differences under 50% off and 85% right in sign). RPBE met it. Trends between faces are barely tested. No measured case had a halogen, a precursor or a large ligand, or was on Mo or a silicide.", "A random 162 steps were searched again on PET-MAD alone, about three times as hard and from another seed. In rev-vdW-DF2 its top was over 0.1 eV lower (about 14% of a typical barrier) in 24, and that much higher in 11. Only 10 of the lower ones were converged saddles that lead to the products, and those were at most 0.5 eV lower.", "As a test of the program alone, VASP made r²SCAN+rVV10 single points on the same structures for 1099 steps of smaller fragments without spin. Its barriers differed from our DFT code's by a mean 0.004 eV (0.6% of their mean size), and by at most 0.03."], "outcome": "The top is a saddle that was converged on DFT's forces, with a negative curvature along its mode. DFT relaxations from its two sides gave the structures before and after it. Those could stop at 0.05 eV/Å, so either may be a shelf and no true minimum.", "top_above_the_reactants_eV": {"rev-vdW-DF2": 0.29, "r²SCAN+rVV10": 0.28, "optB88-vdW": 0.31, "RPBE": 0.44, "range": "0.16 eV, 48% of their mean size (0.03 eV without RPBE)"}, "reaction_energy_eV": {"rev-vdW-DF2": -0.81, "r²SCAN+rVV10": -0.93, "optB88-vdW": -0.81, "RPBE": -0.65, "range": "0.28 eV, 35% of their mean size (0.12 eV without RPBE)", "signs": "agree"}, "rates": {"about": "By transition-state theory, at kT/h over the highest in free energy of the top and the two sides, with no tunnelling, diffusion or count of equivalent paths. Where two fragments meet, a constant is per site, and is to be multiplied by both coverages. The adsorbate's atoms vibrate harmonically on a rigid slab, with imaginary modes and those under 50 cm⁻¹ raised to that, which understates the entropy of what is loosely bound.", "°C": [200, 300, 400], "forward": {"rev-vdW-DF2_zero_point_change_to_the_top_eV": -0.03, "rev-vdW-DF2_prefactor_over_the_top_at_300_°C_per_s": "2.0e+12", "log10_rate_constant_per_s": {"rev-vdW-DF2": [9.5, 10.0, 10.4], "r²SCAN+rVV10": [9.6, 10.1, 10.5], "optB88-vdW": [9.3, 9.9, 10.3], "RPBE": [7.9, 8.7, 9.3], "range": [1.7, 1.4, 1.2], "range_without_RPBE": [0.3, 0.2, 0.2]}}, "backward": {"rev-vdW-DF2_zero_point_change_to_the_top_eV": -0.01, "rev-vdW-DF2_prefactor_over_the_top_at_300_°C_per_s": "8.6e+12", "log10_rate_constant_per_s": {"rev-vdW-DF2": [1.3, 3.4, 4.8], "r²SCAN+rVV10": [0.2, 2.4, 4.0], "optB88-vdW": [1.1, 3.2, 4.7], "RPBE": [1.4, 3.5, 4.9], "range": [1.2, 1.1, 0.9], "range_without_RPBE": [1.1, 1.0, 0.8]}}}, "in_rev-vdW-DF2": {"apart": {"BHCl*": "B to 4 Mo; H to 1 Mo; Cl to 1 Mo", "BH*": "B to 4 Mo; H to 1 Mo", "Cl*": "Cl to 3 Mo"}, "along_the_path": {"before": {"eV_against_the_top_on_the_structures_mesh": -0.28, "parting_B1–Cl3_Å": 1.82, "bonded": "B to 4 Mo; H to 1 Mo; Cl to 1 Mo"}, "top": {"eV_against_the_top_on_the_structures_mesh": 0.0, "parting_B1–Cl3_Å": 2.16, "bonded": "B to 3 Mo; H to 1 Mo; Cl to 2 Mo"}, "after": {"eV_against_the_top_on_the_structures_mesh": -0.57, "parting_B1–Cl3_Å": 3.04, "bonded": "B to 3 Mo; H to 1 Mo; Cl to 3 Mo"}}, "at_the_top": {"bonds_to_the_slab_Å": {"B1–Mo(s)": [2.13, 2.19, 2.42], "H2–Mo(s)": [2.08], "Cl3–Mo(s)": [2.58, 2.64]}, "own_bonds_Å": {"B1–H2": 1.25, "B1–Cl3": 2.16}, "bader_charge_e": -0.94, "bader_charges_e": {"B1": 0.12, "H2": -0.52, "Cl3": -0.54}, "work_function_eV": {"clean": 4.84, "with_it": 4.75}, "d_band_centre_of_the_bonded_atoms_when_clean_eV": -0.21, "largest_move_of_a_slab_atom_Å": 0.1, "wavenumbers_cm-1": "221i 107 110 219 406 455 499 850 2176", "structure_Å": "B1 0.00 0.00 1.42; H2 -0.44 -1.01 2.01; Cl3 2.00 0.16 2.23; Mo(s) -1.56 1.26 0.07; Mo(s) -0.69 -1.43 -0.01; Mo(s) 1.15 1.28 0.06; Mo(s) 2.14 -1.36 0.07"}}, "run_times": ["a search for a fragment's poses with the learned potential PET-MAD (67 atoms): 134 s on 16 vCPUs (AMD EPYC).", "a search for a step's saddles with the learned potential PET-MAD (67 atoms): 617 s on 16 vCPUs (AMD EPYC).", "rev-vdW-DF2 search for a saddle and its ends in our DFT code, with the learned potential PET-MAD choosing the steps (67 atoms): 699 s on 16 vCPUs (AMD EPYC).", "rev-vdW-DF2 relaxation of a slab in our DFT code (64 atoms): 29 s on 16 vCPUs (AMD EPYC).", "rev-vdW-DF2 single point on a slab in our DFT code, with a search for lower electronic states, 3 runs (64 to 67 atoms): 19 to 387 s each on 16 vCPUs (AMD EPYC, Intel Xeon).", "r²SCAN+rVV10 single point on a slab in our DFT code, with a search for lower electronic states, 2 runs (64 to 67 atoms): 123 to 280 s each on 16 vCPUs (AMD EPYC).", "optB88-vdW single point on a slab in our DFT code, with a search for lower electronic states, 2 runs (64 to 67 atoms): 37 to 76 s each on 16 vCPUs (AMD EPYC).", "RPBE single point on a slab in our DFT code, with a search for lower electronic states, 2 runs (64 to 67 atoms): 32 to 53 s each on 16 vCPUs (AMD EPYC).", "searches for saddles and their ends with a learned potential, and not DFT (67 atoms): 5 s on one shared H100.", "rev-vdW-DF2 force constants of an adsorbate by finite differences in our DFT code (67 atoms): 406 s on 16 vCPUs (AMD EPYC)."]}